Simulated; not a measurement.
{"formula": "Rh6Zn5Sn", "space_group": "Cmmm", "property": "plasma frequency and Fermi velocity", "method": {"name": "r²SCAN", "program": "The DFT code and BoltzTraP2 26.3.1", "known_error": "In our tests on 28 metals, its plasma frequencies missed the measured ones by 13% in the median and were mostly too high, most of all in the magnets Fe and FeSn, at 1.7 and 2.6 times the measured."}, "notes": ["BoltzTraP2 interpolated the bands from 10560 irreducible k-points. The sums over the Fermi surface are at 300 K, without spin–orbit coupling. The plasma frequency is Drude's, unscreened. All electrons are taken to have one mean free path λ, which isn't calculated. Correlations that make electrons heavier are left out."], "structure": {"cell": {"a": 4.28, "b": 12.827, "c": 6.044}, "sites": [["Rh", "4k", 0, 0, 0.245], ["Rh", "8n", 0, 0.3318, 0.2456], ["Zn", "2b", 0.5, 0, 0], ["Zn", "4i", 0, 0.1659, 0], ["Zn", "4j", 0, 0.1708, 0.5], ["Sn", "2c", 0.5, 0, 0.5]], "relaxed_in": "r²SCAN", "starting_structure": "a calculated one from the Alexandria database"}, "values": {"plasma_frequency_eV": 5.79, "rms_fermi_velocity_1e5_m_per_s": 7.14, "resistivity_times_mean_free_path_1e-16_ohm_m2": 11.0, "lowest_plasma_frequency_eV": 5.61, "highest_plasma_frequency_eV": 6.09, "resistivity_times_mean_free_path_along_best_axis_1e-16_ohm_m2": 10.1, "resistivity_times_mean_free_path_along_worst_axis_1e-16_ohm_m2": 11.5}, "ground_state": {"method": "r²SCAN", "program": "dft", "energy_above_hull_meV_per_atom": 0, "magnetic_order": "none"}, "notes_on_the_results": {"notes": ["The plasma frequency is 6.09 eV along a, 5.66 along c and 5.61 along b, with a root mean square of 5.79. On their own k-mesh, these sums have 0.35 states per eV and atom at the Fermi level.", "The resistivity times λ is 10.1 × 10⁻¹⁶ Ω m² along a, 11.3 along c and 11.5 along b, with a harmonic mean of 11.0."]}, "run_times": {"this_property": ["r²SCAN single point with band energies, 22 runs (12 atoms, 270 k-points): from 10 s (bands at 320 k-points) to 39 s (bands at 1,234 k-points) on 16 vCPUs (AMD EPYC), summing to 8.8 min.", "BoltzTraP2, band interpolation and Boltzmann transport, 4 runs (12 atoms, 7 bands): from 12 s (516 irreducible k-points) to 18 s (1,368 irreducible k-points) on 4 vCPUs (AMD EPYC), summing to 56 s.", "BoltzTraP2, band interpolation and Boltzmann transport, 2 runs (12 atoms, 7 bands): 52 s (3,702 irreducible k-points) and 8.7 min (10,560 irreducible k-points) on 32 vCPUs (AMD EPYC).", "Together these used 7.5 vCPU-hours."]}}